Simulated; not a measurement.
{"formula": "C12H10Hg", "space_group": "P2_1/c", "property": "orbital make-up of the electronic states", "method": {"name": "r²SCAN+rVV10, with Löwdin's projections of the states", "program": "our DFT code", "known_error": "In our tests on 61 crystals, our DFT code and VASP agreed within 0.05 eV on a centre and 1 point on a share nine times in ten, but another choice of orbitals often changes a share by 10 to 60% of itself, and typically moves a centre by 0.1 eV, or by 0.3 for an early metal's d and 0.7 for a metal's p."}, "notes": ["Our DFT code projects the states on free atoms' orbitals, made orthogonal by Löwdin's method, and our own script averages over energy, so counts and shares are approximate.", "A shell's centre is the mean energy of the middle 80% of its filled states, over all its element's atoms, and its marks are the means around their 10% and 90% points. Its count includes its share of the bonds, so a formally empty shell has one too.", "Energies are from the valence-band top, and states are counted down to −12 eV, or −17 for Hg 5d and C 2p. A shell may have gaps between its marks, so its centre is a mean and needn't be a level. Weight in a distant band can pull a mark far out, and the centre too.", "The shares of the highest filled and the lowest empty state are means over any states that are degenerate with them. Those within 0.3 eV can differ, since a flatter band nearby can outweigh that state.", "The rest of the states lies in shells that aren't named, such as most elements' outer s, or in no orbital, as between the atoms. Most metals' empty p shells aren't projected on, so their neighbours' counts and shares take in part of that weight.", "These states are calculated without spin–orbit coupling, which would split Hg 5d.", "The remaining notes are on the crystal's structure and ground state.", "In a crystal of molecules, the gap in r²SCAN+rVV10 was typically 35 to 45% narrower than by G₀W₀ in our tests."], "structure": {"cell": {"a": 5.592, "b": 7.871, "c": 11.325, "beta": 114.17}, "sites": [["Hg", "2a", 0, 0, 0], ["C", "4e", 0.1387, 0.2238, 0.2981], ["C", "4e", 0.2196, 0.1596, 0.7297], ["C", "4e", 0.3093, 0.181, 0.4237], ["C", "4e", 0.3599, 0.6254, 0.5864], ["C", "4e", 0.4439, 0.744, 0.5195], ["C", "4e", 0.4672, 0.0855, 0.7866], ["H", "4e", 0.0544, 0.6665, 0.2448], ["H", "4e", 0.0883, 0.1249, 0.6317], ["H", "4e", 0.251, 0.0889, 0.4781], ["H", "4e", 0.3199, 0.7217, 0.9203], ["H", "4e", 0.4767, 0.0064, 0.2689]], "relaxed_in": "r²SCAN+rVV10", "starting_structure": "a measured one from the Crystallography Open Database"}, "values": {"filled_shells": {"Hg 5d": {"electrons_per_atom": 9.8, "centre_eV": -5.27, "lower_mark_eV": -6.5, "upper_mark_eV": -4.2}, "C 2p": {"electrons_per_atom": 3.2, "centre_eV": -4.38, "lower_mark_eV": -10.8, "upper_mark_eV": -0.5}, "H 1s": {"electrons_per_atom": 0.7, "centre_eV": -5.36, "lower_mark_eV": -9.4, "upper_mark_eV": -2.4}}, "shares_within_0.3_eV_of_the_valence_band_top_percent": {"C 2p": 89, "H 1s": 2, "Hg 5d": 2, "the rest": 7}, "shares_within_0.3_eV_of_the_conduction_band_bottom_percent": {"C 2p": 80, "H 1s": 1, "the rest": 19}, "shares_of_the_highest_filled_state_percent": {"C 2p": 92, "Hg 5d": 4, "the rest": 4}, "shares_of_the_lowest_empty_state_percent": {"C 2p": 77, "H 1s": 1, "the rest": 22}}, "ground_state": {"method": "r²SCAN+rVV10", "program": "our DFT code", "energy_above_hull_meV_per_atom": 218, "magnetic_order": "none"}, "notes_on_the_results": {"notes": ["The remaining notes are on the crystal's structure and ground state.", "Its volume ends 5% smaller than in the measured structure from which it began. The calculation leaves out thermal and zero-point expansion."]}, "run_times": {"this_property": ["Our DFT code, r²SCAN+rVV10 single point with density of states (46 atoms, 60 k-points, 420-point k-mesh for the density of states): 56 s on 16 vCPUs (AMD EPYC)."]}}